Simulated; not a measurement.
{"series": "Ions by the loss of NEtMe from Ge(NEtMe)X3, in the gas", "what_changes": "the ligand X", "about": "These values are gathered from the members' own records, and the series may have further members that aren't given here. A pair of members is compared in the methods that have both. The methods disagree on it if two put it in opposite orders, each by more than any stated margin, and it's otherwise too close to tell if one is within that margin. Signs are counted likewise. A percentage is null where the mean size is within the margin. Agreement between methods doesn't show that they're right.", "quantities": [{"quantity": "the threshold at 0 K of dissociative attachment, with the electron on what is lost, in eV", "methods_and_checks": ["A threshold is the least energy that an electron has to bring for the parts at rest, with no barrier or resonance calculated, and a negative one means that the step gives out energy. Single points in PySCF, in a triple-zeta basis with diffuse functions (quadruple zeta for CCSD(T)), on ωB97X-D3(BJ) structures, with a shared spin–orbit shift and, unless the value is vertical, zero-point energy. A member may never have been made. Each ion has the lowest form that any start reached. Other isomers weren't searched for, and may lie lower. Thresholds of attachment aren't checked against measurements."], "members": [{"member": "e⁻ + GeH3(NEtMe) → GeH3 + NEtMe⁻ (X = H)", "ωB97M-V": 2.37, "PBE0-D3(BJ)": 2.34, "r²SCAN-D4": 2.18, "B2GP-PLYP-D3(BJ)": 2.46, "CCSD(T)": 2.43}, {"member": "e⁻ + GeMe3(NEtMe) → GeMe3 + NEtMe⁻ (X = Me)", "ωB97M-V": 2.62, "PBE0-D3(BJ)": 2.54, "r²SCAN-D4": 2.39, "B2GP-PLYP-D3(BJ)": 2.68}, {"member": "e⁻ + GeCl3(NEtMe) → GeCl3 + NEtMe⁻ (X = Cl)", "ωB97M-V": 2.47, "PBE0-D3(BJ)": 2.4, "r²SCAN-D4": 2.22, "B2GP-PLYP-D3(BJ)": 2.57}], "agreement": {"margin": 0.05, "all methods": {"on_each_member's_sign": {"agree": 3, "disagree": 0}, "on_each_pair's_order": {"agree": 2, "disagree": 0, "too_close_to_tell": 1}}, "PBE0-D3(BJ) against ωB97M-V": {"on_each_member's_sign": {"agree": 3, "disagree": 0}, "on_each_pair's_order": {"agree": 3, "disagree": 0}, "mean_difference": -0.06, "mean_absolute_difference_as_percent_of_the_mean_size": 2.4, "mean_absolute_difference_in_changes_between_members_as_percent_of_their_mean_size": 20.0}, "r²SCAN-D4 against ωB97M-V": {"on_each_member's_sign": {"agree": 3, "disagree": 0}, "on_each_pair's_order": {"agree": 2, "disagree": 0, "too_close_to_tell": 1}, "mean_difference": -0.223, "mean_absolute_difference_as_percent_of_the_mean_size": 9.0, "mean_absolute_difference_in_changes_between_members_as_percent_of_their_mean_size": 24.0}, "B2GP-PLYP-D3(BJ) against ωB97M-V": {"on_each_member's_sign": {"agree": 3, "disagree": 0}, "on_each_pair's_order": {"agree": 3, "disagree": 0}, "mean_difference": 0.0833, "mean_absolute_difference_as_percent_of_the_mean_size": 3.4, "mean_absolute_difference_in_changes_between_members_as_percent_of_their_mean_size": 16.0}}}, {"quantity": "the threshold at 0 K of dissociative ionisation, in eV", "methods_and_checks": ["A threshold is the least energy that an electron has to bring for the parts at rest, with no barrier or resonance calculated, and a negative one means that the step gives out energy. Single points in PySCF, in a triple-zeta basis with diffuse functions (quadruple zeta for CCSD(T)), on ωB97X-D3(BJ) structures, with a shared spin–orbit shift and, unless the value is vertical, zero-point energy. A member may never have been made. Each ion has the lowest form that any start reached. Other isomers weren't searched for, and may lie lower. The check that follows covers only the members that are marked as within it. On 16 measured thresholds of dissociative ionisation (of halomethanes, three hydrides and three carbonyls), ωB97M-V is off by a mean of 0.25 eV (2.1%), which passes the limit of 3% that was set beforehand, as do its trends."], "members": [{"member": "e⁻ + GeH3(NEtMe) → GeH3⁺ + NEtMe + 2 e⁻ (X = H)", "ωB97M-V": 10.84, "PBE0-D3(BJ)": 10.84, "r²SCAN-D4": 10.84, "B2GP-PLYP-D3(BJ)": 10.93, "CCSD(T)": 11.03}, {"member": "e⁻ + GeMe3(NEtMe) → GeMe3⁺ + NEtMe + 2 e⁻ (X = Me)", "ωB97M-V": 9.43, "PBE0-D3(BJ)": 9.3, "r²SCAN-D4": 9.25, "B2GP-PLYP-D3(BJ)": 9.5}, {"member": "e⁻ + GeCl3(NEtMe) → GeCl3⁺ + NEtMe + 2 e⁻ (X = Cl)", "ωB97M-V": 11.52, "PBE0-D3(BJ)": 11.42, "r²SCAN-D4": 11.32, "B2GP-PLYP-D3(BJ)": 11.6}], "agreement": {"margin": 0.05, "all methods": {"on_each_member's_sign": {"agree": 3, "disagree": 0}, "on_each_pair's_order": {"agree": 3, "disagree": 0}}, "PBE0-D3(BJ) against ωB97M-V": {"on_each_member's_sign": {"agree": 3, "disagree": 0}, "on_each_pair's_order": {"agree": 3, "disagree": 0}, "mean_difference": -0.0767, "mean_absolute_difference_as_percent_of_the_mean_size": 0.7, "mean_absolute_difference_in_changes_between_members_as_percent_of_their_mean_size": 6.2}, "r²SCAN-D4 against ωB97M-V": {"on_each_member's_sign": {"agree": 3, "disagree": 0}, "on_each_pair's_order": {"agree": 3, "disagree": 0}, "mean_difference": -0.127, "mean_absolute_difference_as_percent_of_the_mean_size": 1.2, "mean_absolute_difference_in_changes_between_members_as_percent_of_their_mean_size": 9.6}, "B2GP-PLYP-D3(BJ) against ωB97M-V": {"on_each_member's_sign": {"agree": 3, "disagree": 0}, "on_each_pair's_order": {"agree": 3, "disagree": 0}, "mean_difference": 0.08, "mean_absolute_difference_as_percent_of_the_mean_size": 0.8, "mean_absolute_difference_in_changes_between_members_as_percent_of_their_mean_size": 1.0}}}, {"quantity": "the threshold at 0 K of dissociative attachment, with the electron on what remains, in eV", "methods_and_checks": ["A threshold is the least energy that an electron has to bring for the parts at rest, with no barrier or resonance calculated, and a negative one means that the step gives out energy. Single points in PySCF, in a triple-zeta basis with diffuse functions (quadruple zeta for CCSD(T)), on ωB97X-D3(BJ) structures, with a shared spin–orbit shift and, unless the value is vertical, zero-point energy. A member may never have been made. Each ion has the lowest form that any start reached. Other isomers weren't searched for, and may lie lower. Thresholds of attachment aren't checked against measurements."], "members": [{"member": "e⁻ + GeH3(NEtMe) → GeH3⁻ + NEtMe (X = H)", "ωB97M-V": 1.31, "PBE0-D3(BJ)": 1.26, "r²SCAN-D4": 1.11, "B2GP-PLYP-D3(BJ)": 1.51, "CCSD(T)": 1.45}, {"member": "e⁻ + GeMe3(NEtMe) → GeMe3⁻ + NEtMe (X = Me)", "ωB97M-V": 1.97, "PBE0-D3(BJ)": 1.94, "r²SCAN-D4": 1.76, "B2GP-PLYP-D3(BJ)": 2.09}, {"member": "e⁻ + GeCl3(NEtMe) → GeCl3⁻ + NEtMe (X = Cl)", "ωB97M-V": -0.84, "PBE0-D3(BJ)": -0.85, "r²SCAN-D4": -0.99, "B2GP-PLYP-D3(BJ)": -0.66}], "agreement": {"margin": 0.05, "all methods": {"on_each_member's_sign": {"agree": 3, "disagree": 0}, "on_each_pair's_order": {"agree": 3, "disagree": 0}}, "PBE0-D3(BJ) against ωB97M-V": {"on_each_member's_sign": {"agree": 3, "disagree": 0}, "on_each_pair's_order": {"agree": 3, "disagree": 0}, "mean_difference": -0.03, "mean_absolute_difference_as_percent_of_the_mean_size": 2.2, "mean_absolute_difference_in_changes_between_members_as_percent_of_their_mean_size": 1.4}, "r²SCAN-D4 against ωB97M-V": {"on_each_member's_sign": {"agree": 3, "disagree": 0}, "on_each_pair's_order": {"agree": 3, "disagree": 0}, "mean_difference": -0.187, "mean_absolute_difference_as_percent_of_the_mean_size": 13.6, "mean_absolute_difference_in_changes_between_members_as_percent_of_their_mean_size": 2.1}, "B2GP-PLYP-D3(BJ) against ωB97M-V": {"on_each_member's_sign": {"agree": 3, "disagree": 0}, "on_each_pair's_order": {"agree": 3, "disagree": 0}, "mean_difference": 0.167, "mean_absolute_difference_as_percent_of_the_mean_size": 12.1, "mean_absolute_difference_in_changes_between_members_as_percent_of_their_mean_size": 2.8}}}]}